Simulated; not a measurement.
{"material": "amorphous SiO₂/largely crystalline HfO₂ with an oxide layer of 75% Ca and 25% W", "family": "dipole layers between amorphous silica and largely crystalline hafnia", "design": {"dopant": "W", "codopant": "Ca", "share": 75}, "added_cations_1e14_per_cm2": {"Ca": 5.44, "W": 1.81}, "method": "Learned potentials made this structure. NEP89 quenched the two films, and PET-MAD relaxed them, and then, with every mass set to 25 u, melted the middle of the stack at 5000 K, held it at 3200 K for 4.5 ps, cooled it to 1400 K in 9 ps and then to 100 K, and relaxed it. r²SCAN at 500 eV (PAW, Γ point, dipole correction) then relaxed it for up to 12 steps, towards 0.12 eV/Å. Atoms tagged 0 stayed where the potentials put them, and those tagged 2 moved as one body. The undoped stacks' and crystalline oxides' values were calculated beforehand in the DFT code, with the same PAW files. A threshold shift is the vacuum step of a blank, which is the same stack with a layer of HfO₂, less this stack's.", "check_against_measurements": "This method missed its check: for six elements, differences between mean shifts were 0.32 V off, where 0.25 was allowed and predicting no change gives 0.44. That supports a large change's direction, and not its size. The other quantities are unchecked. No measured shift was compared for Ca. No measured shift was compared for W.", "limits": "There is no silicon channel, gate metal or fixed charge, and the layer was put at the interface by hand. The potentials have no explicit long-range electrostatics. PET-MAD's energies favour large dipoles more than r²SCAN's do, so it probably exaggerates differences between layers. The slab's free faces can set its gap. The melt's height is fixed by an assumed volume for each oxide, which the added thickness mostly repeats.", "note": "This is one small glass. Its step scatters from glass to glass by 0.6 to 1.2 V, depending on the layer, so only the mean of many is a prediction. A state's shares are as the DFT code divides it among the atoms, and another division would give other shares.", "zero_of_the_shifts": "The blank only adds HfO₂ to HfO₂, which should shift nothing, yet its vacuum step lies 0.26 ± 0.05 V from that of the stack with no layer, for an unknown cause. So the zero of these shifts is unsure by about that much, and those from the blank were mostly more negative than the measured ones.", "threshold_shift_of_all_cells_V": {"mean": -0.67, "standard_error": 0.084, "cells": 128, "mean_from_the_stack_with_no_layer": -0.406}, "r2SCAN": {"vacuum_step_hafnia_less_silica_eV": -0.054, "slab_gap_eV": 3.371, "highest_filled_state_shares": {"Si": 0.0, "O": 0.93, "Hf": 0.04, "W": 0.0, "Ca": 0.03}, "lowest_empty_state_shares": {"Si": 0.0, "O": 0.39, "Hf": 0.06, "W": 0.53, "Ca": 0.02}, "threshold_shift_V": -1.724, "largest_force_left_eV_per_angstrom": 0.094, "dopants": {"Ca": {"effective_coordination_number": 4.24, "oxygen_bond_angstrom": 2.323, "share_of_its_oxygens_on_Si": 0.48, "share_of_its_oxygens_on_Hf": 0.38}, "W": {"effective_coordination_number": 4.45, "oxygen_bond_angstrom": 1.841, "share_of_its_oxygens_on_Si": 0.1, "share_of_its_oxygens_on_Hf": 0.5}}, "Si_O_Si_bridges": 44, "oxygens_on_one_Si": 8, "O_O_bonds": 0}, "structure_from_the_learned_potentials": {"cell_angstrom": [10.5, 10.5, 29.0], "elements": "Si O O Si O O O O O O O O O O Si O O O O Si O Si O Si O O O Si O O Si O Si Si O O O O O Si O O Si Si Si Si Si O O O O O O Si Si O O O Si Si Si Si O O O O O O Si Si O O O O O Hf O O Hf Hf O O O Hf Hf O Hf O Hf O O Hf O O O O O O O O O O Hf Hf O Hf O Hf Hf Hf O O Hf O O O O O O O O Hf O O O O O O Hf O O Hf O Hf Hf O Hf O Hf Hf Hf O O O O O O O O W Ca Ca O Ca Ca O O O Ca O O O W Ca", "tags": "01100000110010110111111101010010011001101110101111100110110000110000011012222112121222122211122222122121112111112111221112112121122211112221212211111111111111111111", "positions_angstrom": [[5.218, 5.362, 7.979], [1.686, 5.568, 11.542], [7.95, 3.746, 9.206], [4.324, 3.213, 6.09], [1.137, 1.319, 5.906], [6.629, 0.207, 6.109], [0.399, 10.289, 8.06], [4.559, 6.758, 7.42], [2.912, 4.848, 9.392], [2.818, 3.772, 13.71], [2.836, 3.386, 5.448], [2.194, 7.564, 6.636], [0.456, 7.9, 10.06], [7.838, 1.337, 8.226], [2.428, 3.272, 9.218], [10.029, 4.856, 10.259], [4.456, 1.588, 6.219], [8.978, 9.07, 9.777], [3.813, 6.996, 10.827], [7.602, 7.297, 12.861], [5.595, 5.7, 9.52], [4.655, 9.605, 9.343], [4.302, 10.497, 10.646], [4.615, 1.641, 10.654], [0.028, 6.51, 5.488], [9.024, 7.217, 11.915], [10.154, 7.907, 7.641], [0.646, 4.306, 11.272], [5.563, 3.87, 5.214], [4.366, 4.037, 7.513], [0.71, 0.42, 13.874], [4.326, 9.26, 6.268], [7.028, 4.199, 5.916], [8.935, 5.003, 9.045], [7.563, 6.147, 13.984], [3.38, 8.829, 8.632], [7.637, 2.713, 6.124], [8.415, 6.51, 9.448], [4.309, 2.109, 12.169], [1.472, 2.885, 6.185], [5.515, 3.775, 13.894], [6.402, 6.936, 11.764], [5.458, 7.013, 10.491], [0.607, 7.782, 6.318], [4.261, 3.558, 12.964], [0.201, 0.11, 6.439], [9.269, 7.514, 10.385], [3.593, 2.233, 9.55], [5.333, 7.308, 18.055], [3.429, 8.855, 16.331], [1.239, 1.917, 14.373], [1.792, 2.91, 7.776], [9.182, 0.542, 6.128], [3.162, 5.491, 10.876], [7.659, 2.161, 9.651], [9.522, 5.233, 7.537], [6.088, 2.052, 10.152], [1.682, 10.055, 14.904], [10.381, 8.952, 8.873], [7.81, 1.194, 6.624], [5.103, 0.162, 6.66], [3.623, 8.076, 7.207], [1.379, 3.112, 10.458], [8.564, 1.663, 10.838], [5.194, 0.178, 8.268], [0.514, 9.245, 5.604], [6.644, 5.122, 7.211], [0.252, 3.848, 5.712], [9.777, 5.136, 5.95], [1.253, 3.505, 14.057], [0.914, 10.476, 12.334], [8.309, 4.967, 5.228], [0.206, 7.055, 19.969], [5.42, 8.411, 21.961], [5.421, 5.692, 21.777], [1.923, 6.946, 23.358], [1.922, 5.693, 21.777], [0.146, 9.818, 20.097], [8.885, 5.923, 19.639], [5.418, 1.691, 23.35], [1.032, 7.886, 13.696], [3.668, 0.398, 23.715], [5.14, 2.205, 17.423], [7.169, 9.529, 22.247], [0.17, 4.284, 22.264], [1.917, 3.166, 21.968], [7.096, 8.511, 18.289], [7.166, 2.838, 23.784], [8.916, 1.691, 23.352], [8.919, 3.169, 21.971], [9.86, 5.109, 17.798], [3.681, 3.416, 18.417], [7.195, 9.899, 20.098], [7.169, 8.093, 23.78], [1.913, 0.442, 21.763], [8.924, 5.697, 21.783], [8.916, 0.444, 21.764], [1.922, 8.413, 21.96], [0.154, 7.795, 16.367], [0.167, 2.838, 23.786], [5.418, 0.44, 21.762], [5.078, 4.771, 17.981], [3.669, 4.281, 22.257], [1.893, 0.7, 19.651], [0.198, 4.452, 20.118], [0.91, 5.965, 16.574], [3.671, 8.094, 23.779], [1.934, 5.97, 19.729], [5.471, 5.885, 19.63], [0.223, 3.332, 18.411], [3.622, 8.33, 13.533], [1.88, 7.264, 18.103], [5.42, 6.945, 23.359], [5.705, 8.432, 9.732], [3.661, 7.027, 19.904], [0.144, 1.804, 19.782], [7.166, 0.396, 23.719], [3.673, 5.649, 23.732], [1.948, 2.156, 17.92], [3.611, 4.472, 20.137], [8.987, 9.951, 18.014], [3.67, 9.529, 22.243], [7.239, 4.624, 20.072], [1.97, 4.68, 18.028], [7.17, 5.65, 23.737], [7.093, 7.097, 19.835], [8.92, 8.416, 21.969], [3.614, 9.77, 20.101], [8.876, 0.713, 19.534], [5.42, 3.165, 21.965], [0.178, 5.65, 23.74], [1.916, 1.691, 23.351], [7.237, 3.977, 16.351], [5.38, 0.594, 19.671], [3.671, 8.483, 18.377], [5.318, 9.853, 18.156], [0.171, 9.531, 22.245], [0.165, 0.396, 23.72], [8.922, 6.948, 23.365], [0.123, 8.504, 18.444], [7.169, 4.283, 22.262], [1.885, 9.906, 18.14], [3.667, 2.839, 23.78], [0.174, 8.094, 23.779], [7.158, 8.084, 16.397], [4.204, 4.628, 11.721], [0.681, 4.373, 15.289], [7.682, 8.816, 13.325], [8.899, 7.476, 18.345], [7.049, 2.433, 17.248], [7.654, 3.936, 14.067], [2.918, 0.587, 16.393], [0.228, 3.804, 12.759], [2.042, 8.595, 11.797], [6.069, 6.194, 16.063], [6.994, 1.739, 19.144], [9.643, 0.328, 14.201], [2.587, 6.46, 15.497], [8.828, 9.064, 15.36], [7.3, 1.226, 16.066], [8.939, 2.392, 17.939], [3.731, 1.809, 19.715], [2.426, 8.167, 14.798], [8.958, 10.393, 12.074]]}, "structure_after_r2SCAN": {"cell_angstrom": [10.5, 10.5, 29.0], "elements": "Si O O Si O O O O O O O O O O Si O O O O Si O Si O Si O O O Si O O Si O Si Si O O O O O Si O O Si Si Si Si Si O O O O O O Si Si O O O Si Si Si Si O O O O O O Si Si O O O O O Hf O O Hf Hf O O O Hf Hf O Hf O Hf O O Hf O O O O O O O O O O Hf Hf O Hf O Hf Hf Hf O O Hf O O O O O O O O Hf O O O O O O Hf O O Hf O Hf Hf O Hf O Hf Hf Hf O O O O O O O O W Ca Ca O Ca Ca O O O Ca O O O W Ca", "tags": "01100000110010110111111101010010011001101110101111100110110000110000011012222112121222122211122222122121112111112111221112112121122211112221212211111111111111111111", "positions_angstrom": [[5.218, 5.362, 7.979], [1.657, 5.536, 11.501], [7.906, 3.758, 9.184], [4.324, 3.213, 6.09], [1.137, 1.319, 5.906], [6.629, 0.207, 6.109], [0.399, 10.289, 8.06], [4.559, 6.758, 7.42], [2.897, 4.848, 9.36], [2.772, 3.793, 13.661], [2.836, 3.386, 5.448], [2.194, 7.564, 6.636], [0.466, 7.892, 10.039], [7.838, 1.337, 8.226], [2.436, 3.268, 9.21], [10.008, 4.826, 10.229], [4.456, 1.588, 6.219], [8.984, 9.059, 9.779], [3.798, 6.981, 10.777], [7.597, 7.289, 12.823], [5.604, 5.69, 9.51], [4.661, 9.605, 9.339], [4.292, 10.495, 10.64], [4.611, 1.643, 10.659], [0.028, 6.51, 5.488], [9.018, 7.153, 11.892], [10.154, 7.907, 7.641], [0.626, 4.274, 11.234], [5.563, 3.87, 5.214], [4.366, 4.037, 7.513], [0.73, 0.38, 13.73], [4.326, 9.26, 6.268], [7.028, 4.199, 5.916], [8.911, 5.003, 9.034], [7.54, 6.13, 13.927], [3.38, 8.829, 8.632], [7.637, 2.713, 6.124], [8.42, 6.517, 9.424], [4.286, 2.107, 12.17], [1.472, 2.885, 6.185], [5.463, 3.829, 13.875], [6.386, 6.926, 11.738], [5.445, 7.004, 10.475], [0.607, 7.782, 6.318], [4.222, 3.574, 12.941], [0.201, 0.11, 6.439], [9.287, 7.494, 10.382], [3.611, 2.238, 9.537], [5.244, 7.25, 17.871], [3.37, 8.717, 16.136], [1.295, 1.849, 14.243], [1.792, 2.91, 7.776], [9.182, 0.542, 6.128], [3.133, 5.485, 10.85], [7.654, 2.173, 9.642], [9.522, 5.233, 7.537], [6.092, 2.033, 10.165], [1.718, 9.986, 14.706], [10.381, 8.952, 8.873], [7.81, 1.194, 6.624], [5.103, 0.162, 6.66], [3.623, 8.076, 7.207], [1.374, 3.087, 10.426], [8.589, 1.705, 10.812], [5.194, 0.178, 8.268], [0.514, 9.245, 5.604], [6.644, 5.122, 7.211], [0.252, 3.848, 5.712], [9.777, 5.136, 5.95], [1.22, 3.439, 13.988], [0.9, 10.5, 12.168], [8.309, 4.967, 5.228], [0.116, 6.998, 19.749], [5.328, 8.336, 21.728], [5.329, 5.617, 21.543], [1.831, 6.872, 23.125], [1.83, 5.618, 21.543], [0.05, 9.768, 19.859], [8.79, 5.866, 19.414], [5.326, 1.616, 23.117], [1.039, 7.884, 13.421], [3.576, 0.323, 23.481], [5.064, 2.136, 17.206], [7.077, 9.454, 22.014], [0.078, 4.209, 22.031], [1.825, 3.091, 21.735], [6.975, 8.444, 18.107], [7.074, 2.763, 23.551], [8.824, 1.616, 23.119], [8.827, 3.094, 21.738], [9.776, 5.077, 17.594], [3.583, 3.359, 18.187], [7.106, 9.834, 19.848], [7.077, 8.018, 23.547], [1.821, 0.368, 21.53], [8.832, 5.622, 21.549], [8.824, 0.369, 21.53], [1.83, 8.338, 21.727], [0.068, 7.763, 16.142], [0.075, 2.763, 23.552], [5.326, 0.365, 21.529], [4.949, 4.725, 17.738], [3.577, 4.206, 22.024], [1.81, 0.649, 19.425], [0.118, 4.384, 19.88], [0.801, 5.931, 16.391], [3.579, 8.02, 23.546], [1.832, 5.892, 19.515], [5.379, 5.803, 19.409], [0.146, 3.267, 18.165], [3.647, 8.252, 13.373], [1.778, 7.192, 17.887], [5.328, 6.87, 23.126], [5.699, 8.428, 9.719], [3.557, 6.957, 19.695], [0.063, 1.75, 19.536], [7.074, 0.322, 23.486], [3.581, 5.575, 23.498], [1.874, 2.083, 17.689], [3.522, 4.399, 19.904], [8.929, 9.926, 17.757], [3.578, 9.454, 22.01], [7.146, 4.546, 19.814], [1.881, 4.62, 17.801], [7.078, 5.575, 23.504], [6.996, 7.023, 19.637], [8.828, 8.341, 21.736], [3.532, 9.71, 19.884], [8.802, 0.657, 19.302], [5.328, 3.09, 21.732], [0.086, 5.576, 23.507], [1.824, 1.616, 23.118], [7.152, 4.004, 16.264], [5.288, 0.536, 19.449], [3.568, 8.406, 18.201], [5.187, 9.808, 17.923], [0.079, 9.456, 22.012], [0.073, 0.321, 23.487], [8.83, 6.873, 23.132], [0.032, 8.448, 18.242], [7.077, 4.208, 22.029], [1.827, 9.837, 17.929], [3.575, 2.764, 23.547], [0.082, 8.019, 23.545], [7.035, 8.087, 16.205], [4.181, 4.611, 11.672], [0.572, 4.23, 15.224], [7.67, 8.823, 13.222], [8.796, 7.446, 18.143], [6.967, 2.41, 17.054], [7.632, 3.923, 14.025], [2.975, 0.495, 16.228], [0.197, 3.751, 12.7], [2.124, 8.702, 11.639], [5.911, 6.205, 15.857], [6.914, 1.67, 18.916], [9.672, 0.309, 14.082], [2.458, 6.356, 15.246], [8.724, 9.166, 15.321], [7.25, 1.3, 15.772], [8.854, 2.339, 17.72], [3.649, 1.751, 19.492], [2.394, 8.082, 14.589], [8.942, 10.391, 12.003]]}, "run_times": ["melt and quench of 2 cells with the learned potential PET-MAD, 64 runs (164 atoms): 2,000 to 4,723 s each on 4 vCPUs (AMD EPYC, Intel Xeon).", "r²SCAN relaxation, 128 runs (164 atoms): 108 to 701 s each on 16 vCPUs (AMD EPYC, Intel Xeon).", "HSE06 single point, 4 runs (164 atoms): 412 to 460 s each on 16 vCPUs (AMD EPYC)."]}